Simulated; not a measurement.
{"formula": "AgCuInGaTe4", "space_group": "I-4", "property": "Raman spectrum", "method": {"name": "harmonic modes at Γ, from force constants by displacements in r²SCAN+rVV10, and Born charges and Raman tensors by perturbation theory in r²SCAN, with Placzek's formula for a powder's areas at 532 nm and 300 K, off resonance", "program": "The DFT code, with our own scripts for the modes, their symmetries and their areas", "known_error": "In our tests on 40 insulators, half of 110 measured Raman lines were met within 1.4%, and nine in ten within 7%."}, "notes": ["Strongest means of largest area. Widths aren't calculated, and a narrow line may stand taller.", "Only a few kinds of bond are examined in naming a mode's motion, so it may also stretch others.", "The values leave out spin–orbit coupling.", "The remaining notes are on the crystal's structure and ground state.", "r²SCAN+rVV10 puts Cu's and Ag's filled d levels too high, so such a compound's gap is typically 0.6 to 1.1 eV too narrow, and can close.", "With spin–orbit coupling a gap in r²SCAN+rVV10 is usually too narrow, so it needn't be nearer the real one than the gap without."], "caution": "Some of these results are doubtful; see the notes after them.", "values": {"lines_allowed_by_symmetry": 15, "strongest_line_cm-1": null, "strongest_line_percent_of_area": null, "strongest_line_efficiency_1e-9_per_cm_per_sr": null, "total_efficiency_1e-9_per_cm_per_sr": null, "lines": [{"frequency_cm-1": 38, "symmetry": "E", "area_percent_of_strongest": null, "kinetic_energy_and_motion": "Te 44%, Ag 33%"}, {"frequency_cm-1": 55, "symmetry": "B", "area_percent_of_strongest": null, "kinetic_energy_and_motion": "Ag 40%, Te 33%"}, {"frequency_cm-1": 65, "symmetry": "B", "area_percent_of_strongest": null, "kinetic_energy_and_motion": "Te 41%, In 23%, Cu 21%"}, {"frequency_cm-1": 66, "symmetry": "E", "area_percent_of_strongest": null, "kinetic_energy_and_motion": "Te 52%, Ga 18%"}, {"frequency_cm-1": 122, "symmetry": "E", "area_percent_of_strongest": null, "kinetic_energy_and_motion": "Ag 48%, Te 24%, Cu 18%"}, {"frequency_cm-1": 128, "symmetry": "A", "area_percent_of_strongest": null, "kinetic_energy_and_motion": "Te 100%"}, {"frequency_cm-1": 131, "symmetry": "A", "area_percent_of_strongest": null, "kinetic_energy_and_motion": "Te 100%"}, {"frequency_cm-1": 133, "symmetry": "B", "area_percent_of_strongest": null, "kinetic_energy_and_motion": "Te 48%, Ag 35%"}, {"frequency_cm-1": 142, "symmetry": "A", "area_percent_of_strongest": null, "kinetic_energy_and_motion": "Te 100%"}, {"frequency_cm-1": 157, "symmetry": "B", "area_percent_of_strongest": null, "kinetic_energy_and_motion": "Cu 40%, In 31%, Te 28%; stretches Cu–Te"}, {"frequency_cm-1": 159, "symmetry": "E", "area_percent_of_strongest": null, "kinetic_energy_and_motion": "Cu 43%, Te 41%; stretches Cu–Te"}, {"frequency_cm-1": 170, "symmetry": "E", "area_percent_of_strongest": null, "kinetic_energy_and_motion": "Te 48%, In 43%"}, {"frequency_cm-1": 173, "symmetry": "B", "area_percent_of_strongest": null, "kinetic_energy_and_motion": "Te 59%, Cu 24%, In 17%; stretches Cu–Te"}, {"frequency_cm-1": 200, "symmetry": "E", "area_percent_of_strongest": null, "kinetic_energy_and_motion": "Ga 67%, Te 32%; stretches Ga–Te"}, {"frequency_cm-1": 204, "symmetry": "B", "area_percent_of_strongest": null, "kinetic_energy_and_motion": "Ga 66%, Te 32%; stretches Ga–Te"}], "optical_modes_by_where_symmetry_allows_them": {"Raman": "3A", "Raman and infrared": "6B + 6E"}, "mean_electronic_permittivity": 10.88}, "structure": {"cell": {"a": 6.256, "c": 12.25}, "sites": [["Ag", "2a", 0, 0, 0], ["Cu", "2c", 0, 0.5, 0.25], ["In", "2d", 0, 0.5, 0.75], ["Ga", "2b", 0, 0, 0.5], ["Te", "8g", 0.2241, 0.2581, 0.3744]], "relaxed_in": "r²SCAN+rVV10", "starting_structure": "a calculated one from the Materials Project"}, "ground_state": {"method": "r²SCAN+rVV10", "program": "dft", "energy_above_hull_meV_per_atom": 5, "magnetic_order": "none"}, "notes_on_the_results": {"notes": ["In r²SCAN+rVV10 the least direct gap is only 0.58 eV, under our limit of 0.7 eV, below which a response of third order depends strongly on the gap, and may not be converged. So the lines' areas are unsettled, and nothing that rests on them counts as a value.", "Its lines under 50 cm⁻¹ aren't counted among the strongest, in the shares or in the efficiencies. They lie close to the laser's own line, and their areas go nearly as the inverse square of an unsure frequency. As calculated, and in percent of the strongest line above 50 cm⁻¹, the area is 12 at 38 cm⁻¹.", "By the unsettled areas, the line of largest area above 50 cm⁻¹, at 128 cm⁻¹ and of symmetry A, has an efficiency of 13922 × 10⁻⁹ per cm and steradian, and 33% of the area of all the transverse lines above 50 cm⁻¹. Together, they have 42135 × 10⁻⁹ per cm and steradian.", "The line at 131 cm⁻¹ is 88% as strong as the strongest, so a small error could make them change places.", "In the vibration at 128 cm⁻¹, with the largest move of an atom taken as 0.1 Å, the first-order changes of length include +0.05 Å for Ga–Te (2.63 Å long), −0.09 Å for Ag–Te (2.76 Å long) and +0.04 Å for In–Te (2.81 Å long).", "With a least direct gap of only 0.58 eV in r²SCAN+rVV10, the Raman strengths are rough, and in our test a gap of 1.2 eV gave ZnO the wrong strongest line. They grow fast as a gap narrows, so any error in the gap shows in them, and a laser of 2.33 eV that is near the real gap, or above it, gives other strengths, by resonance.", "Polar modes are given at their transverse frequencies, with only the Raman area that is scattered within about 15 cm⁻¹ of those. Their longitudinal and oblique waves scatter at other frequencies, up to 212 cm⁻¹, and are left out of the lines, the total and the shares.", "A separate calculation of its harmonic spectrum, by frozen waves, found no imaginary mode at its own wavevectors."]}, "run_times": {"this_property": ["r²SCAN+rVV10 finite-difference Γ-point phonons with their ground state (8 atoms, 144 k-points): 1.9 min on 16 vCPUs (AMD EPYC).", "r²SCAN DFPT permittivity and Born charges with their ground state (8 atoms, 144 k-points, further k-points of its own for the field's response): 2.1 min on 16 vCPUs (AMD EPYC).", "r²SCAN DFPT Raman tensors and χ⁽²⁾ with their ground state (8 atoms, 4×4×4 k-mesh, 7×7×7 k-mesh for the density and further k-points of its own for the field's response): 38 min on 16 vCPUs (AMD EPYC).", "Together these used 11 vCPU-hours."]}}